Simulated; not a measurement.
{"formula": "RbNiScF6", "space_group": "Imma", "property": "effective masses", "method": {"name": "r²SCAN+U without spin–orbit coupling or phonons, as the bare bands' conductivity masses, averaged over each edge's carriers at 300 K", "program": "The DFT code and BoltzTraP2 26.3.1"}, "notes": ["A carrier's mass is the harmonic mean over directions.", "The distance to the next band is the least at one k-point, among the states within 0.1 eV of the edge.", "The moments are held in their order, which a real crystal may have lost at 300 K. Another order, even of nearly the same energy, can halve or double a heavy mass.", "Values are capped at 50 mₑ. A heavier mass is only rough, and the interpolation's noise can make it far too light.", "These masses can depend strongly on the U, and with the same U two codes differed by a quarter in one of our tests. Real carriers in such a crystal may hop as small polarons, which are left out.", "Coordinates of k are in the reciprocal axes of the conventional cell.", "The remaining notes are on the crystal's structure and ground state.", "In our tests on five chlorides and bromides, the gap in r²SCAN with a U was up to 1.5 eV too narrow. We have tested no fluoride, whose gap may be several eV too narrow.", "r²SCAN+U can choose the wrong magnetic order, or give one to a crystal that really has none."], "caution": "Some of these results are doubtful; see the notes after them.", "structure": {"cell": {"a": 7.31, "b": 7.589, "c": 10.552}, "sites": [["Rb", "4e", 0, 0.25, 0.5833], ["Ni", "4c", 0.25, 0.25, 0.25], ["Sc", "4a", 0, 0, 0], ["F", "4e", 0, 0.25, 0.317], ["F", "4e", 0, 0.25, 0.9293], ["F", "16j", 0.2004, 0.0593, 0.1212]], "relaxed_in": "r²SCAN+U (U = 2.4 eV on Ni)", "starting_structure": "a calculated one from the Alexandria database"}, "values": {"electron_mass_mₑ": 3.5, "electron_masses_by_direction_mₑ": {"along c": 2.6, "along b": 3.5, "along a": 5.3}, "electron_density_of_states_mass_mₑ": 6.1, "effective_density_of_conduction_states_at_300_K_per_cm3": 3.8e+20, "conduction_bottom_at": "zone-boundary point k = (0.5, 0, 0.5)", "distance_to_the_next_conduction_band_of_its_spin_eV": 0.26, "hole_mass_mₑ": 5.5, "hole_masses_by_direction_mₑ": {"along a": 1.8, "along c": "over 50", "along b": "over 50"}, "hole_density_of_states_mass_mₑ": 15, "effective_density_of_valence_states_at_300_K_per_cm3": 1.4e+21, "valence_top_at": "Γ", "distance_to_the_next_valence_band_of_its_spin_eV": 0.08}, "ground_state": {"method": "r²SCAN+U", "program": "dft", "energy_above_hull_meV_per_atom": 30, "magnetic_order": "antiferromagnetic"}, "notes_on_the_results": {"notes": ["The conduction band comes within 0.02 eV of its bottom at Γ too.", "Holes, whose edge lies at Γ: 1.83 mₑ along a, 780 along c and 1000 along b, with a harmonic mean of 5.47. Their density-of-states mass, with all bands and valleys, is 14.8 mₑ. At the edge's own wavevector, the next band of its spin lies 0.14 eV lower. Among the states within 0.1 eV of the edge, that vertical distance falls to about 0.08 eV."], "on_the_method": {"known_error": "We have no test on magnets or on bands as narrow as its electrons' and holes', whose masses depend strongly on the functional and the U, and whose real carriers often hop as small polarons."}}, "run_times": {"this_property": ["r²SCAN+U single point with band energies, 6 runs (18 atoms, 5×5×5 k-mesh, spin-polarised): from 7 s (bands at 1 k-point) to 87 s (bands at 320 k-points) on 16 vCPUs, summing to 2.8 min.", "BoltzTraP2, band interpolation and Boltzmann transport (18 atoms, 14 bands, 576 irreducible k-points): 9 s on 4 vCPUs (AMD EPYC).", "Together these used 45 vCPU-minutes."]}}